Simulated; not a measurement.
{"reaction": "SiF3(Me-amd) → SiF2(Me-amd) + F", "what": "Loss of F from (N,N'-dimethylacetamidinato)trifluorosilane as a radical, in the gas", "ligands": {"Me-amd": "N,N'-dimethylacetamidinato"}, "about": "Each species is calculated as one uncharged molecule in vacuum, in its lowest form found, whatever its form in a real solid, liquid or vapour. Molecules are chosen to fill series, and some have never been made.", "series": ["Loss of X from Si(Me-amd)X3 as a radical, in the gas", "Loss of F from SiF3Z as a radical, in the gas"], "method": {"program": "The DFT code, in Gaussian basis sets, with all electrons and scalar relativity (X2C).", "structures": "Shapes, conformers and spins were searched with the learned potential OrbMol-v2. The lowest few of each spin were then relaxed in PBE0-D3(BJ), which also gave the harmonic vibrations. That used x2c-TZVPPall on C and H, and the energies' basis on other atoms.", "energies": "Single points on those structures, each with a search for lower electronic states, in x2c-TZVPPall (quadruple zeta from K on) with added diffuse functions, and with no counterpoise correction. Open shells are unrestricted, and so is a singlet where that lowers it. Each species has the spin that is lowest in ωB97M-V, which is the main method. ωB97M(2) is a double hybrid.", "CCSD(T)": "On restricted Hartree–Fock orbitals, in x2c-TZVPPall, plus MP2's change on going to x2c-QZVPPall with added diffuse functions. Hf to Hg instead have cc-pwCVTZ-PP and cc-pwCVQZ-PP, with core potentials. The valence is correlated, with any shells just under it, and the rest is frozen. It isn't extrapolated to a complete basis.", "thermal_terms": "An ideal gas at 1 bar, of rigid rotors with PBE0-D3(BJ)'s unscaled harmonic vibrations. The entropy of modes under about 100 cm⁻¹ is damped by Grimme's formula. Only one conformer counts, so entropies and free energies of floppy molecules are rough. All the methods share these terms, and the spin–orbit shift.", "charges_and_bond_orders": "Intrinsic charges and spin populations come from the DFT code's own form of intrinsic atomic orbitals, and bond orders are Wiberg–Mayer indices in similar orbitals.", "spin_orbit_coupling": "Only degenerate radicals' first-order lowering is counted, from their PBE0 orbitals, or for a free atom from the DFT code's built-in PBE atom."}, "check_against_measurements": "On 36 measured main-group bond enthalpies (nearly all to H, halogens or alkyls, and none of them to Ga or In), ωB97M-V is off by a mean of 10 kJ/mol (3.1%), and passes the marks that were set beforehand. Its changes between like molecules are 18% off, and 40 of the 40 clear ones have the right sign. The other methods' mean errors are PBE0-D3(BJ) 4.7% on 39, r²SCAN-D4 5.4% on 39, ωB97M(2) 3.3%, CCSD(T) 3.3% on 38. Cases that the two ωB97M functionals were probably fitted to don't count for those.", "check_of_the_search": "Of 139 random reactions that were searched again, with 2.5 times the effort and other random starts, 0 of 263 species and 2 of 32 saddles came out over 4 kJ/mol lower. The largest fall in a barrier was 41 kJ/mol (13%). The reaction enthalpies moved by a mean of 0.1 kJ/mol (0.04%). That leaves out 1 whose repeat hadn't ended.", "products_less_reactants": {"enthalpy_at_298_K_kJ_per_mol": {"ωB97M-V": 676.0, "PBE0-D3(BJ)": 645.9, "r²SCAN-D4": 654.4, "ωB97M(2)": 670.4, "CCSD(T)": 677.1}, "agreement": "The 5 values agree on its sign. They span 31 kJ/mol, or 5% of ωB97M-V's.", "its_parts_kJ_per_mol": {"ωB97M-V electronic energy": 684.2, "spin–orbit shift": -1.7, "PBE0-D3(BJ) zero-point energy": -11.1, "heating to 298 K": 4.6}, "PBE0-D3(BJ)_entropy_at_298_K_J_per_mol_K": 157, "ωB97M-V_Gibbs_energy_at_1_bar_kJ_per_mol": {"298 K": 629, "500 K": 597, "700 K": 566}, "D3(BJ)_dispersion's_part_of_PBE0's_value_kJ_per_mol": 3.5}, "the_broken_bond_in_PBE0-D3(BJ)": {"ligand": "F", "distances_Å": {"Si–F": 1.618}, "bond_order": 0.6, "relaxed_force_constant_N_per_m": 447, "ligand's_intrinsic_charge_e": -0.59, "ligand's_Bader_charge_e": -0.86, "electronic_energy_to_part_the_unrelaxed_fragments_kJ_per_mol": 684, "their_relaxation_afterwards_kJ_per_mol": {"the rest": -31, "the ligand": 0}}, "ceilings_on_the_rate": {"method": "A rough ceiling, as no path was searched: the equilibrium constant, times the rate at which the two products would rejoin if every collision of hard spheres 5 Å across did so, and at most kT/h. A barrier to rejoining, a change of spin or the need to line up makes the real rate lower, perhaps by powers of ten. It's the forward rate alone, in the high-pressure limit, so a small molecule at a reactor's pressure can be far slower, and a surface far faster. The rates aren't checked against measurements, and an error of 10 kJ/mol changes one 8-fold at 300 °C. The methods share their entropies, whose error can be tenfold too, and isn't in the spread.", "200 °C": {"log10_of_the_rate_per_s": {"ωB97M-V": -56.5, "PBE0-D3(BJ)": -53.1, "r²SCAN-D4": -54.1, "ωB97M(2)": -55.8, "CCSD(T)": -56.6}, "spread_across_methods_in_powers_of_ten": 3.5, "in_ωB97M-V": {"set_by": "the products' parting", "ΔH_kJ_per_mol": 677, "log10_of_the_prefactor_of_exp(−ΔH/RT)_per_s": 18.3}}, "300 °C": {"log10_of_the_rate_per_s": {"ωB97M-V": -43.5, "PBE0-D3(BJ)": -40.7, "r²SCAN-D4": -41.5, "ωB97M(2)": -43.0, "CCSD(T)": -43.6}, "spread_across_methods_in_powers_of_ten": 2.8, "in_ωB97M-V": {"set_by": "the products' parting", "ΔH_kJ_per_mol": 677, "log10_of_the_prefactor_of_exp(−ΔH/RT)_per_s": 18.3}}, "400 °C": {"log10_of_the_rate_per_s": {"ωB97M-V": -34.3, "PBE0-D3(BJ)": -32.0, "r²SCAN-D4": -32.7, "ωB97M(2)": -33.9, "CCSD(T)": -34.4}, "spread_across_methods_in_powers_of_ten": 2.4, "in_ωB97M-V": {"set_by": "the products' parting", "ΔH_kJ_per_mol": 677, "log10_of_the_prefactor_of_exp(−ΔH/RT)_per_s": 18.2}}}, "species": [{"species": "SiF3(Me-amd)", "name": "(N,N'-dimethylacetamidinato)trifluorosilane", "formula": "C4H9F3N2Si", "spin": "singlet", "starts_relaxed": {"by the learned potential": 24, "by DFT, until clearly higher": 1}, "in_PBE0-D3(BJ)": {"bonds_to_the_centre": [{"ligand": "F", "count": 1, "distances_Å": {"Si–F": 1.618}, "bond_order": 0.6, "relaxed_force_constant_N_per_m": 447, "ligand's_intrinsic_charge_e": -0.59}, {"ligand": "F", "count": 2, "distances_Å": {"Si–F": 1.597}, "bond_order": 0.65, "relaxed_force_constant_N_per_m": 497, "ligand's_intrinsic_charge_e": -0.57}, {"ligand": "Me-amd", "count": 1, "binds": "by 2 of its 2 possible donor atoms", "distances_Å": {"Si–N": [1.788, 1.984]}, "sum_of_those_bonds'_orders": 1.05, "ligand's_intrinsic_charge_e": -0.19}], "angles_degrees": {"F–Si–F": [98, 114], "F–Si–N": [91, 95, 121, 163], "N–Si–N": [68]}, "centre's_charge_e": {"intrinsic": 1.92, "Bader": 3.29}, "dipole_moment_D": 6.85, "highest_filled_level_eV": -6.93, "orbital_gap_eV": 6.37, "zero_point_energy_kJ_per_mol": 373.2, "entropy_at_298_K_J_per_mol_K": 452, "strongest_harmonic_infrared_bands_[cm⁻¹,km/mol]": [[815, 148], [865, 198], [941, 196], [1550, 296], [1721, 256]], "atoms_Å": "Si 0.000 0.000 0.000; F 1.507 0.448 0.383; F -0.766 1.227 0.677; F 0.136 0.130 -1.586; C 1.071 -2.323 1.562; N 0.093 -1.592 0.809; C -1.159 -1.987 0.500; C -1.733 -3.292 0.898; N -1.691 -1.022 -0.180; C -2.995 -0.930 -0.753; H 1.972 -1.716 1.619; H 0.736 -2.527 2.584; H 1.331 -3.273 1.085; H -1.710 -3.387 1.985; H -1.125 -4.102 0.490; H -2.757 -3.409 0.553; H -3.522 -0.064 -0.345; H -3.597 -1.820 -0.561; H -2.919 -0.792 -1.834"}}, {"species": "SiF2(Me-amd)", "name": "(N,N'-dimethylacetamidinato)difluorosilicon", "formula": "C4H9F2N2Si", "spin": "doublet", "⟨S²⟩_in_ωB97M-V": 0.751, "starts_relaxed": {"by the learned potential": 24, "by DFT, until clearly higher": 2}, "in_PBE0-D3(BJ)": {"bonds_to_the_centre": [{"ligand": "F", "count": 1, "distances_Å": {"Si–F": 1.633}, "bond_order": 0.63, "relaxed_force_constant_N_per_m": 403, "ligand's_intrinsic_charge_e": -0.58}, {"ligand": "F", "count": 1, "distances_Å": {"Si–F": 1.61}, "bond_order": 0.66, "relaxed_force_constant_N_per_m": 467, "ligand's_intrinsic_charge_e": -0.57}, {"ligand": "Me-amd", "count": 1, "binds": "by 2 of its 2 possible donor atoms", "distances_Å": {"Si–N": [1.8, 2.012]}, "sum_of_those_bonds'_orders": 1.11, "ligand's_intrinsic_charge_e": -0.21}], "angles_degrees": {"F–Si–F": [99], "F–Si–N": [94, 98, 112, 164], "N–Si–N": [68]}, "centre's_charge_e": {"intrinsic": 1.36, "Bader": 2.49}, "centre's_intrinsic_spin_population": 0.76, "dipole_moment_D": 6.2, "highest_filled_level_eV": -5.11, "orbital_gap_eV": 3.73, "zero_point_energy_kJ_per_mol": 362.0, "entropy_at_298_K_J_per_mol_K": 450, "strongest_harmonic_infrared_bands_[cm⁻¹,km/mol]": [[780, 206], [852, 138], [1436, 111], [1545, 244], [1685, 217]], "atoms_Å": "Si 0.000 0.000 0.000; F -1.000 -0.693 -1.088; F -0.148 1.536 -0.459; C 2.256 0.967 2.149; N 1.005 0.467 1.680; C -0.003 0.007 2.362; C -0.137 -0.163 3.829; N -0.958 -0.345 1.483; C -2.215 -0.969 1.785; H 2.396 0.804 3.221; H 3.074 0.469 1.625; H 2.339 2.039 1.952; H -0.995 0.408 4.189; H -0.324 -1.213 4.064; H 0.752 0.167 4.359; H -2.094 -1.896 2.353; H -2.704 -1.215 0.844; H -2.877 -0.303 2.346"}}, {"species": "F", "name": "fluorine atom", "formula": "F", "smiles": "[F]", "spin": "doublet", "⟨S²⟩_in_ωB97M-V": 0.752}], "run_times": ["search over shapes, conformers and spins, with the learned potential OrbMol-v2, 2 runs (18 to 19 atoms): 90 to 101 s each on 4 vCPUs (AMD EPYC).", "PBE0-D3(BJ) relaxations and vibrations, in the DFT code, 2 runs (18 to 19 atoms): 120 to 223 s each on 8 vCPUs (AMD EPYC).", "single points in four functionals, with PBE0's charges and bond orders, in the DFT code, 2 runs (18 to 19 atoms): 79 to 129 s each on 8 vCPUs (AMD EPYC).", "PBE0-D3(BJ) relaxations and vibrations, in the DFT code (1 atoms): 4 s on 4 vCPUs (AMD EPYC).", "single points in four functionals, with PBE0's charges and bond orders, in the DFT code (1 atoms): 3 s on 4 vCPUs (AMD EPYC).", "CCSD(T) in a triple-zeta basis, and MP2 in a quadruple-zeta one, in the DFT code (19 atoms): 651 s on 16 vCPUs (AMD EPYC).", "CCSD(T) in a triple-zeta basis, and MP2 in a quadruple-zeta one, in the DFT code, in which at least one calculation stopped for want of memory (18 atoms): 142 s on 16 vCPUs (AMD EPYC).", "CCSD(T) in a triple-zeta basis, and MP2 in a quadruple-zeta one, in the DFT code (18 atoms): 1,282 s on 32 vCPUs (Intel Xeon).", "CCSD(T) in a triple-zeta basis, and MP2 in a quadruple-zeta one, in the DFT code (1 atoms): 4 s on 4 vCPUs (AMD EPYC).", "PBE0-D3(BJ) single points of the two unrelaxed fragments, in the DFT code (18 atoms): 10 s on 4 vCPUs (AMD EPYC)."]}